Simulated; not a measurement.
{"formula": "HfPd3", "space_group": "P6_3/mmc", "property": "relaxed structure and ground state", "method": {"name": "RPBE", "program": "dft", "in_general": "The crystal is relaxed with density functional theory in a plane-wave PAW code, using RPBE, a GGA functional, with spin. DFT starts from a learned potential's guess (PET-MAD or PET-OMat) where that lies near the starting structure, and from the starting structure too where the guess goes far. A few collinear magnetic orders are tried wherever a moment survives, and the relaxation keeps the starting symmetry unless such an order lowers it. All this is at 0 K, for perfectly ordered crystals, without zero-point energy, spin–orbit coupling, a Hubbard U or long-range dispersion forces."}, "values": {"volume_Å3_per_atom": 16.57, "density_g_per_cm3": 12.47, "formation_energy_eV_per_atom": -0.839, "band_gap_eV": 0.0, "magnetic_order": "none"}, "structure": {"cell": {"a": 5.713, "c": 9.377}, "sites": [["Hf", "2a", 0, 0, 0], ["Hf", "2c", "1/3", "2/3", 0.25], ["Pd", "6g", 0.5, 0, 0], ["Pd", "6h", 0.8312, 0.6624, 0.25]], "relaxed_in": "RPBE", "starting_structure": "a measured one from the Crystallography Open Database", "before_relaxation": {"space_group": "P6_3/mmc", "cell": {"a": 5.595, "c": 9.192}, "sites": [["Hf", "2a", 0, 0, 0], ["Hf", "2c", "1/3", "2/3", 0.25], ["Pd", "6g", 0.5, 0, 0], ["Pd", "6h", 0.833, 0.666, 0.25]]}}, "measured": ["Measured at an unlisted temperature: a = 5.595 Å and c = 9.192 Å (Transactions of the Metallurgical Society of AIME 215, 976, 1959; COD 1523506). The relaxed volume is 6.4% larger. In the measured cell, the relaxed fractional coordinates put every atom within 0.02 Å of its measured place."], "notes_on_the_results": {"notes": ["Relaxed HfPd₃: space group P6_3/mmc, 16 atoms in the primitive cell, 16.57 Å³ per atom, 12.47 g/cm³", "Neighbours: Hf1 has 12 Pd (6 at 2.86 and 6 at 2.88 Å) [cuboctahedron]. Hf2 has 12 Pd (6 at 2.86 and 6 at 2.87 Å) [anticuboctahedron]. Pd1 has 8 Pd at 2.86 Å and 4 Hf (2 at 2.86 and 2 at 2.87 Å) [cuboctahedron]. Pd2 has 8 Pd (2 at 2.82, 4 at 2.86 and 2 at 2.89 Å) and 4 Hf (2 at 2.86 and 2 at 2.88 Å) [anticuboctahedron].", "Formation energy: −0.839 eV per atom, from hcp Hf (space group P6_3/mmc) and fcc Pd (space group Fm-3m, ferromagnetic in RPBE, unlike the real metal).", "Magnetism: no moments. No lower state came from starting with parallel spins.", "Band gap (RPBE): none, so it is a metal. Its electrons could fill whole bands, but these overlap the next by at least 1.03 eV. The density of states at the Fermi level, averaged over about 0.1 eV, is 0.17 per eV per atom."]}, "run_times": {"this_calculation": ["RPBE single point, 5 runs (16 atoms): from 12 s (144 k-points, light settings) to 31 s (486 k-points) on 4 vCPUs (Intel Xeon), summing to 1.8 min.", "RPBE relaxation (16 atoms, 196 k-points, 6 steps): 41 s on 4 vCPUs (Intel Xeon).", "RPBE single point with band energies (16 atoms, 245 k-points, bands at 90 k-points): 9 s on 16 vCPUs (AMD EPYC).", "Together these used 12 vCPU-minutes."]}}